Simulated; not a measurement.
{"series": "Capture at the levels of Sr_Hf–F_i in monoclinic HfO₂", "what_changes": "the charge", "about": "These values are gathered from the members' own records, and the series may have further members that aren't given here. A pair of members is compared in the methods that have both. The methods disagree on it if two put it in opposite orders, each by more than any stated margin, and it's otherwise too close to tell if one is within that margin. Signs are counted likewise. A percentage is null where the mean size is within the margin. Agreement between methods doesn't show that they're right.", "quantities": [{"quantity": "the level above the valence band, in eV", "methods_and_checks": ["DFT, in supercells of 120 to 224 sites, with the screened hybrid HSE06, r²SCAN with 1/ε∞ of exact exchange (DD-r²SCAN), the middle-range hybrid HISS and plain r²SCAN. Each has its own band edges and its own curves, along the line between the two charges' minima. A small v is a vacancy. HSE06's levels passed their lab check, missing 55 measured ones, mostly in Si, Ge and GaN, by 0.13 eV on average (10% of the gap), while HISS's and r²SCAN's failed it. HSE06's differences within a host missed by 0.14 eV, nearly their own mean size, its only three in oxides were about 0.4 eV too shallow, and no gate oxide or silicon nitride was checked."], "members": [{"member": "(0/-1)", "note": "Its own record has further notes.", "HSE06": 0.67, "DD-r²SCAN": 1.16, "HISS": 1.21}, {"member": "(-1/-2)", "note": "-2 is never the stable charge. Its own record has further notes.", "HSE06": 2.61, "DD-r²SCAN": 2.9, "HISS": 3.21, "r²SCAN": 1.61}], "agreement": {"margin": 0.03, "all methods": {"on_each_member's_sign": {"agree": 2, "disagree": 0}, "on_each_pair's_order": {"agree": 1, "disagree": 0}}, "DD-r²SCAN against HSE06": {"on_each_member's_sign": {"agree": 2, "disagree": 0}, "on_each_pair's_order": {"agree": 1, "disagree": 0}, "mean_difference": 0.39, "mean_absolute_difference_as_percent_of_the_mean_size": 23.8, "mean_absolute_difference_in_changes_between_members_as_percent_of_their_mean_size": 10.3}, "HISS against HSE06": {"on_each_member's_sign": {"agree": 2, "disagree": 0}, "on_each_pair's_order": {"agree": 1, "disagree": 0}, "mean_difference": 0.57, "mean_absolute_difference_as_percent_of_the_mean_size": 34.8, "mean_absolute_difference_in_changes_between_members_as_percent_of_their_mean_size": 3.1}}}, {"quantity": "the mean of the two charges' relaxation energies, in eV", "methods_and_checks": ["DFT, in supercells of 120 to 224 sites, with the screened hybrid HSE06, r²SCAN with 1/ε∞ of exact exchange (DD-r²SCAN), the middle-range hybrid HISS and plain r²SCAN. Each has its own band edges and its own curves, along the line between the two charges' minima. A small v is a vacancy. These missed their lab check: 20 in HSE06, mostly in GaN, were too large by 0.17 eV on average (53% of their mean), as an offset and not a factor, though changes within a host were good to 28%."], "members": [{"member": "(0/-1)", "note": "Its own record has further notes. HSE06's, DD-r²SCAN's and HISS's rest on an extended curve.", "HSE06": 1.24, "DD-r²SCAN": 1.32, "HISS": 1.46}, {"member": "(-1/-2)", "note": "-2 is never the stable charge. Its own record has further notes. HSE06's, DD-r²SCAN's, HISS's and r²SCAN's rest on an extended curve.", "HSE06": 3.52, "DD-r²SCAN": 3.64, "HISS": 4.03, "r²SCAN": 2.97}], "agreement": {"margin": 0.03, "all methods": {"on_each_member's_sign": {"agree": 2, "disagree": 0}, "on_each_pair's_order": {"agree": 1, "disagree": 0}}, "DD-r²SCAN against HSE06": {"on_each_member's_sign": {"agree": 2, "disagree": 0}, "on_each_pair's_order": {"agree": 1, "disagree": 0}, "mean_difference": 0.1, "mean_absolute_difference_as_percent_of_the_mean_size": 4.2, "mean_absolute_difference_in_changes_between_members_as_percent_of_their_mean_size": 1.8}, "HISS against HSE06": {"on_each_member's_sign": {"agree": 2, "disagree": 0}, "on_each_pair's_order": {"agree": 1, "disagree": 0}, "mean_difference": 0.365, "mean_absolute_difference_as_percent_of_the_mean_size": 15.3, "mean_absolute_difference_in_changes_between_members_as_percent_of_their_mean_size": 12.7}}}, {"quantity": "the classical barrier to capturing a hole, in eV, where the level is in the gap and the curves give one under 2.5", "methods_and_checks": ["DFT, in supercells of 120 to 224 sites, with the screened hybrid HSE06, r²SCAN with 1/ε∞ of exact exchange (DD-r²SCAN), the middle-range hybrid HISS and plain r²SCAN. Each has its own band edges and its own curves, along the line between the two charges' minima. A small v is a vacancy. These missed their lab check: half of 16 in HSE06 were 0.12 to 2.3 eV where the measured activation energy is under 0.09, so a high one doesn't show that the real capture is slow."], "members": [{"member": "(0/-1)", "note": "Its own record has further notes. HSE06's, DD-r²SCAN's and HISS's rest on an extended curve.", "HSE06": 0.05, "DD-r²SCAN": 0.0, "HISS": 0.01}, {"member": "(-1/-2)", "note": "-2 is never the stable charge. Its own record has further notes. r²SCAN's rests on an extended curve.", "HSE06": 0.01, "DD-r²SCAN": 0.0, "HISS": 0.0, "r²SCAN": 0.06}], "agreement": {"margin": 0.03, "all methods": {"on_each_member's_sign": {"agree": 0, "disagree": 0, "too_close_to_tell": 2}, "on_each_pair's_order": {"agree": 0, "disagree": 0, "too_close_to_tell": 1}}, "DD-r²SCAN against HSE06": {"on_each_member's_sign": {"agree": 0, "disagree": 0, "too_close_to_tell": 2}, "on_each_pair's_order": {"agree": 0, "disagree": 0, "too_close_to_tell": 1}, "mean_difference": -0.03, "mean_absolute_difference_as_percent_of_the_mean_size": 100.0, "mean_absolute_difference_in_changes_between_members_as_percent_of_their_mean_size": 100.0}, "HISS against HSE06": {"on_each_member's_sign": {"agree": 0, "disagree": 0, "too_close_to_tell": 2}, "on_each_pair's_order": {"agree": 0, "disagree": 0, "too_close_to_tell": 1}, "mean_difference": -0.025, "mean_absolute_difference_as_percent_of_the_mean_size": 83.3, "mean_absolute_difference_in_changes_between_members_as_percent_of_their_mean_size": 75.0}}}]}